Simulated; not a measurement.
{"material": "amorphous SiO₂/largely crystalline HfO₂ with an oxide layer of 50% La and 50% Li", "family": "dipole layers between amorphous silica and largely crystalline hafnia", "design": {"dopant": "La", "codopant": "Li", "share": 50}, "added_cations_1e14_per_cm2": {"La": 3.63, "Li": 3.63}, "method": "Learned potentials made this structure. NEP89 quenched the two films, and PET-MAD relaxed them, and then, with every mass set to 25 u, melted the middle of the stack at 5000 K, held it at 3200 K for 4.5 ps, cooled it to 1400 K in 9 ps and then to 100 K, and relaxed it. r²SCAN at 500 eV (PAW, Γ point, dipole correction) then relaxed it for up to 12 steps, towards 0.12 eV/Å. Atoms tagged 0 stayed where the potentials put them, and those tagged 2 moved as one body. The undoped stacks' and crystalline oxides' values were calculated beforehand in the DFT code, with the same PAW files. A threshold shift is the vacuum step of a blank, which is the same stack with a layer of HfO₂, less this stack's.", "check_against_measurements": "This method missed its check: for six elements, differences between mean shifts were 0.32 V off, where 0.25 was allowed and predicting no change gives 0.44. That supports a large change's direction, and not its size. The other quantities are unchecked. No measured shift was compared for Li.", "limits": "There is no silicon channel, gate metal or fixed charge, and the layer was put at the interface by hand. The potentials have no explicit long-range electrostatics. PET-MAD's energies favour large dipoles more than r²SCAN's do, so it probably exaggerates differences between layers. The slab's free faces can set its gap. The melt's height is fixed by an assumed volume for each oxide, which the added thickness mostly repeats.", "note": "This is one small glass. Its step scatters from glass to glass by 0.6 to 1.2 V, depending on the layer, so only the mean of many is a prediction. A state's shares are as the DFT code divides it among the atoms, and another division would give other shares.", "zero_of_the_shifts": "The blank only adds HfO₂ to HfO₂, which should shift nothing, yet its vacuum step lies 0.26 ± 0.05 V from that of the stack with no layer, for an unknown cause. So the zero of these shifts is unsure by about that much, and those from the blank were mostly more negative than the measured ones.", "threshold_shift_of_all_cells_V": {"mean": -0.989, "standard_error": 0.079, "cells": 128, "mean_from_the_stack_with_no_layer": -0.724}, "r2SCAN": {"vacuum_step_hafnia_less_silica_eV": 0.309, "slab_gap_eV": 3.67, "highest_filled_state_shares": {"Si": 0.0, "O": 0.94, "Hf": 0.06, "Li": 0.0, "La": 0.0}, "lowest_empty_state_shares": {"Si": 0.0, "O": 0.42, "Hf": 0.57, "Li": 0.0, "La": 0.0}, "threshold_shift_V": -1.469, "largest_force_left_eV_per_angstrom": 0.084, "dopants": {"La": {"effective_coordination_number": 5.89, "oxygen_bond_angstrom": 2.488, "share_of_its_oxygens_on_Si": 0.44, "share_of_its_oxygens_on_Hf": 0.67}, "Li": {"effective_coordination_number": 3.04, "oxygen_bond_angstrom": 1.964, "share_of_its_oxygens_on_Si": 0.8, "share_of_its_oxygens_on_Hf": 0.27}}, "Si_O_Si_bridges": 42, "oxygens_on_one_Si": 12, "O_O_bonds": 0}, "structure_from_the_learned_potentials": {"cell_angstrom": [10.5, 10.5, 29.0], "elements": "Si Si O O Si O Si O Si Si O O O O O O Si O O Si O O Si O O O O O Si O O O O Si O O Si Si O O Si O Si Si O O Si Si O O O O O O Si O O O O O O O Si O O Si O Si Si O O Si O O O O O O Hf O Hf O O O Hf O O O O O O O Hf O O Hf O O O Hf O Hf Hf Hf Hf O Hf O Hf Hf O Hf O O O O O Hf O O Hf Hf O O Hf Hf O O O O O O O O O Hf Hf O O O Hf O Hf Hf Li La O Li O O O O O La Li La O Li O La", "tags": "0101000011100001110111100100111111100110000111000101011000111001111011102221111221112111112212221111212212212112212121122121211112111222112111121111111111111111", "positions_angstrom": [[4.026, 0.804, 6.262], [8.716, 5.731, 11.577], [7.85, 9.579, 5.416], [8.046, 5.884, 10.076], [6.425, 9.243, 6.173], [7.815, 1.216, 8.629], [9.622, 6.257, 6.091], [5.628, 2.714, 8.909], [5.316, 8.025, 11.426], [2.581, 9.309, 11.113], [1.48, 2.968, 12.0], [0.784, 2.546, 5.571], [5.471, 4.987, 5.622], [0.204, 5.222, 5.39], [9.85, 6.064, 7.709], [10.266, 6.246, 11.525], [6.573, 1.648, 9.709], [2.024, 7.785, 11.364], [6.724, 6.075, 7.683], [6.607, 6.159, 9.336], [0.46, 4.12, 9.845], [3.315, 3.884, 10.226], [1.788, 3.224, 10.448], [9.876, 7.841, 5.744], [8.093, 5.905, 5.581], [4.18, 9.056, 10.964], [2.8, 4.302, 5.51], [1.184, 4.244, 7.583], [7.748, 8.196, 13.089], [5.748, 0.435, 10.168], [1.229, 6.5, 9.306], [2.195, 9.839, 9.602], [8.635, 4.23, 12.153], [4.606, 3.938, 9.213], [5.56, 5.054, 9.911], [3.598, 0.368, 7.795], [8.024, 10.09, 8.539], [3.914, 6.796, 13.859], [5.967, 7.515, 9.994], [4.524, 2.376, 6.106], [1.084, 0.961, 5.874], [5.212, 10.276, 5.789], [9.383, 9.387, 5.985], [9.39, 9.636, 11.019], [7.463, 2.426, 10.866], [2.12, 10.238, 12.301], [1.238, 4.073, 5.971], [2.177, 0.593, 8.584], [4.113, 4.438, 7.762], [6.417, 8.733, 12.354], [6.049, 7.687, 5.775], [3.972, 5.174, 14.062], [2.629, 0.649, 5.393], [8.126, 9.513, 10.015], [8.608, 2.293, 15.013], [6.734, 9.429, 7.775], [9.28, 9.691, 7.59], [1.032, 0.646, 7.462], [6.083, 3.594, 12.933], [1.954, 1.916, 9.476], [8.996, 9.036, 12.478], [10.432, 10.447, 5.292], [4.257, 4.004, 6.205], [9.966, 0.609, 11.209], [7.897, 6.618, 12.657], [0.705, 7.255, 10.642], [10.369, 8.569, 10.295], [0.467, 5.274, 8.603], [7.476, 3.053, 12.392], [7.702, 8.206, 14.683], [4.617, 6.842, 12.314], [6.55, 6.152, 6.088], [5.554, 9.854, 22.896], [8.02, 8.435, 21.553], [3.004, 9.978, 23.009], [5.758, 5.186, 16.586], [9.258, 6.377, 20.038], [9.813, 9.694, 17.751], [1.75, 3.132, 17.379], [0.027, 10.005, 23.052], [9.856, 1.431, 22.699], [2.359, 9.783, 15.426], [0.195, 8.396, 20.986], [2.604, 2.904, 19.229], [9.623, 4.768, 22.566], [0.249, 1.295, 20.963], [0.667, 1.383, 17.522], [10.345, 6.328, 14.967], [8.342, 0.951, 15.897], [1.485, 6.465, 19.364], [3.116, 6.635, 22.937], [8.044, 4.583, 21.382], [4.304, 1.561, 19.208], [0.62, 3.094, 22.846], [8.489, 6.461, 23.027], [6.776, 10.039, 21.326], [7.756, 4.763, 18.224], [10.161, 2.75, 14.811], [5.533, 5.056, 20.831], [2.586, 6.733, 17.857], [5.584, 1.379, 21.09], [5.382, 8.448, 18.686], [4.259, 8.317, 22.447], [1.949, 3.09, 21.32], [1.748, 10.079, 17.412], [2.772, 8.344, 21.033], [1.66, 10.041, 21.403], [2.486, 2.88, 15.498], [4.311, 1.131, 22.7], [9.878, 0.756, 19.095], [6.252, 9.185, 16.942], [9.681, 8.11, 22.604], [0.429, 6.521, 22.908], [5.487, 8.317, 20.837], [2.849, 4.882, 21.092], [0.277, 4.445, 20.891], [5.837, 1.821, 23.708], [5.796, 5.016, 18.555], [3.403, 0.843, 17.576], [8.706, 3.041, 23.408], [6.985, 6.409, 21.509], [9.451, 4.458, 19.266], [8.095, 0.951, 21.978], [8.895, 2.465, 19.159], [4.378, 5.018, 22.601], [8.418, 9.46, 16.186], [8.154, 1.984, 13.426], [1.361, 10.152, 19.394], [5.443, 2.984, 18.418], [3.535, 3.095, 22.77], [8.267, 10.032, 19.655], [0.101, 4.198, 17.719], [2.412, 5.117, 16.77], [5.608, 6.847, 22.884], [2.789, 1.226, 21.178], [1.742, 6.545, 21.339], [4.454, 9.7, 15.818], [6.968, 7.185, 19.254], [6.067, 4.374, 23.388], [5.077, 0.881, 15.141], [0.88, 8.035, 15.057], [2.293, 7.041, 13.953], [8.874, 8.067, 19.136], [6.896, 2.888, 22.468], [7.541, 2.776, 17.731], [8.011, 5.788, 15.907], [4.6, 7.956, 14.741], [4.888, 9.764, 9.2], [7.63, 3.409, 15.653], [5.353, 10.323, 19.358], [8.618, 7.605, 17.202], [1.216, 7.998, 16.982], [3.578, 8.732, 17.637], [5.024, 3.188, 15.231], [9.335, 2.106, 10.245], [0.613, 0.989, 13.357], [4.439, 6.546, 18.677], [4.866, 4.847, 12.272], [10.088, 9.531, 14.937], [1.453, 4.648, 14.389]]}, "structure_after_r2SCAN": {"cell_angstrom": [10.5, 10.5, 29.0], "elements": "Si Si O O Si O Si O Si Si O O O O O O Si O O Si O O Si O O O O O Si O O O O Si O O Si Si O O Si O Si Si O O Si Si O O O O O O Si O O O O O O O Si O O Si O Si Si O O Si O O O O O O Hf O Hf O O O Hf O O O O O O O Hf O O Hf O O O Hf O Hf Hf Hf Hf O Hf O Hf Hf O Hf O O O O O Hf O O Hf Hf O O Hf Hf O O O O O O O O O Hf Hf O O O Hf O Hf Hf Li La O Li O O O O O La Li La O Li O La", "tags": "0101000011100001110111100100111111100110000111000101011000111001111011102221111221112111112212221111212212212112212121122121211112111222112111121111111111111111", "positions_angstrom": [[4.026, 0.804, 6.262], [8.791, 5.692, 11.509], [7.85, 9.579, 5.416], [8.145, 5.737, 9.994], [6.425, 9.243, 6.173], [7.815, 1.216, 8.629], [9.622, 6.257, 6.091], [5.628, 2.714, 8.909], [5.42, 8.046, 11.271], [2.692, 9.342, 11.008], [1.599, 3.062, 11.977], [0.784, 2.546, 5.571], [5.471, 4.987, 5.622], [0.204, 5.222, 5.39], [9.85, 6.064, 7.709], [10.326, 6.255, 11.45], [6.607, 1.664, 9.704], [1.96, 7.911, 11.344], [6.724, 6.075, 7.683], [6.701, 6.108, 9.317], [0.488, 4.117, 9.841], [3.349, 3.936, 10.204], [1.844, 3.251, 10.41], [9.876, 7.841, 5.744], [8.093, 5.905, 5.581], [4.233, 8.933, 10.653], [2.8, 4.302, 5.51], [1.184, 4.244, 7.583], [7.811, 8.193, 12.909], [5.757, 0.471, 10.187], [1.309, 6.475, 9.266], [2.149, 9.819, 9.541], [8.762, 4.209, 12.14], [4.637, 3.953, 9.204], [5.601, 5.06, 9.901], [3.598, 0.368, 7.795], [8.024, 10.09, 8.539], [4.025, 6.781, 13.664], [6.186, 7.507, 9.93], [4.524, 2.376, 6.106], [1.084, 0.961, 5.874], [5.212, 10.276, 5.789], [9.383, 9.387, 5.985], [9.508, 9.637, 10.922], [7.542, 2.466, 10.797], [2.522, 10.363, 12.177], [1.238, 4.073, 5.971], [2.177, 0.593, 8.584], [4.113, 4.438, 7.762], [6.467, 8.79, 12.238], [6.049, 7.687, 5.775], [4.064, 5.156, 13.814], [2.629, 0.649, 5.393], [8.148, 9.571, 10.026], [8.736, 2.272, 14.836], [6.734, 9.429, 7.775], [9.28, 9.691, 7.59], [1.032, 0.646, 7.462], [6.185, 3.664, 12.812], [2.021, 1.938, 9.453], [9.128, 8.905, 12.324], [10.432, 10.447, 5.292], [4.257, 4.004, 6.205], [10.169, 0.548, 11.131], [7.881, 6.594, 12.508], [0.726, 7.293, 10.543], [10.333, 8.512, 10.065], [0.467, 5.274, 8.603], [7.563, 3.05, 12.328], [7.823, 8.242, 14.497], [4.706, 6.859, 12.126], [6.55, 6.152, 6.088], [5.854, 9.917, 22.482], [8.32, 8.498, 21.139], [3.304, 10.04, 22.595], [5.948, 5.296, 16.257], [9.53, 6.435, 19.738], [10.192, 9.625, 17.492], [1.89, 3.135, 16.976], [0.327, 10.068, 22.638], [10.156, 1.494, 22.285], [2.507, 9.888, 15.07], [0.463, 8.491, 20.545], [2.745, 2.893, 18.805], [9.922, 4.831, 22.152], [0.53, 1.359, 20.544], [0.859, 1.349, 17.097], [10.395, 6.292, 14.559], [8.542, 1.006, 15.858], [1.766, 6.53, 18.935], [3.415, 6.698, 22.522], [8.344, 4.646, 20.968], [4.448, 1.54, 18.782], [0.919, 3.157, 22.431], [8.788, 6.524, 22.613], [7.075, 10.102, 20.912], [7.957, 4.804, 17.913], [10.258, 2.764, 14.579], [5.835, 5.082, 20.426], [2.865, 6.684, 17.418], [5.883, 1.442, 20.676], [5.586, 8.455, 18.333], [4.559, 8.38, 22.033], [2.248, 3.153, 20.906], [1.895, 9.964, 17.067], [3.071, 8.407, 20.619], [1.96, 10.104, 20.988], [2.49, 2.747, 15.02], [4.61, 1.194, 22.286], [10.14, 0.818, 18.712], [6.424, 9.256, 16.619], [9.981, 8.173, 22.19], [0.728, 6.583, 22.494], [5.788, 8.381, 20.447], [3.149, 4.945, 20.678], [0.573, 4.504, 20.47], [6.136, 1.884, 23.294], [5.999, 5.016, 18.219], [3.649, 0.815, 17.109], [9.006, 3.103, 22.994], [7.285, 6.472, 21.095], [9.681, 4.517, 18.908], [8.394, 1.014, 21.564], [9.163, 2.527, 18.813], [4.678, 5.081, 22.187], [8.592, 9.478, 15.957], [8.16, 1.915, 13.317], [1.727, 10.274, 19.016], [5.571, 3.016, 17.991], [3.835, 3.158, 22.356], [8.47, 10.112, 19.192], [0.299, 4.256, 17.322], [2.768, 4.965, 16.437], [5.907, 6.91, 22.469], [3.089, 1.289, 20.764], [2.042, 6.608, 20.924], [4.628, 9.808, 15.531], [7.225, 7.238, 18.897], [6.367, 4.436, 22.973], [5.241, 0.934, 14.758], [0.914, 7.963, 14.672], [2.403, 7.004, 13.716], [9.153, 8.129, 18.834], [7.196, 2.951, 22.054], [7.762, 2.759, 17.394], [8.154, 5.811, 15.606], [4.685, 7.935, 14.56], [4.95, 9.862, 9.092], [7.758, 3.412, 15.445], [5.469, 10.334, 18.975], [8.857, 7.65, 16.898], [1.446, 7.896, 16.521], [3.738, 8.721, 17.295], [5.141, 3.254, 15.027], [9.472, 2.084, 10.418], [1.267, 1.012, 13.673], [4.655, 6.559, 18.344], [4.99, 4.881, 12.072], [10.253, 9.583, 14.714], [1.517, 4.612, 13.932]]}, "run_times": ["melt and quench of 2 cells with the learned potential PET-MAD, 64 runs (160 atoms): 3,018 to 5,734 s each on 4 vCPUs (AMD EPYC, Intel Xeon).", "r²SCAN relaxation, 128 runs (160 atoms): 147 to 932 s each on 16 vCPUs (AMD EPYC, Intel Xeon).", "HSE06 single point, 4 runs (160 atoms): 391 to 880 s each on 16 vCPUs (AMD EPYC, Intel Xeon)."]}